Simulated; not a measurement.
{"formula": "MnMo2O8", "space_group": "P-1", "property": "band gap and magnetic moments under pressure", "method": {"name": "r²SCAN+U+rVV10 (U = 1.7 eV on Mn and 2.7 eV on Mo), from cells of slightly less and more volume with the shape and atoms relaxed, at 0 K", "program": "dft", "known_error": "In our tests of r²SCAN on nine mostly stiff crystals without moments, the gap's dE/d ln V was on average 1.0 eV from the measured one and its dE/dP 7 meV per GPa, though a soft crystal's error per GPa can be many times that, and those tests say nothing of a magnet's slopes."}, "notes": ["Its molecules, chains or layers are only weakly bound to one another, so the modulus, and any slope per GPa, is rough.", "The remaining notes are on the crystal's structure and ground state.", "In our tests on oxides, the gap in r²SCAN with a U missed measured ones by 0.5 eV on average, and was about as often too wide as too narrow.", "r²SCAN+U+rVV10 can choose the wrong magnetic order, or give one to a crystal that really has none."], "caution": "Some of these results are doubtful; see the notes after them.", "structure": {"cell": {"a": 4.739, "b": 5.024, "c": 6.63, "alpha": 65.93, "beta": 79.1, "gamma": 74.49}, "sites": [["Mn", "1a", 0, 0, 0], ["Mo", "2i", 0.2578, 0.3412, 0.1964], ["O", "2i", 0.0992, 0.3744, 0.8436], ["O", "2i", 0.1226, 0.0129, 0.2515], ["O", "2i", 0.3549, 0.3028, 0.4373], ["O", "2i", 0.3666, 0.7486, 0.9703]], "relaxed_in": "r²SCAN+U+rVV10 (U = 1.7 eV on Mn and 2.7 eV on Mo)", "starting_structure": "a calculated one from the Alexandria database"}, "values": {"gap_slope_with_pressure_meV_per_GPa": -43.1, "gap_slope_with_log_volume_eV": 1.22, "least_direct_gap_slope_with_log_volume_eV": 0.97, "log_moment_slope_with_log_volume": 0.07, "hydrostatic_bulk_modulus_GPa": 28.3}, "ground_state": {"method": "r²SCAN+U+rVV10", "program": "dft", "energy_above_hull_meV_per_atom": 68, "band_gap_eV": 2.27, "magnetic_order": "antiferromagnetic", "kind_of_order_is_decided_in_this_method": false}, "notes_on_the_results": {"notes": ["With 2% less and more volume (steps of 0.02 in ln V), and the shape and atoms relaxed, in the same magnetic order, the pressure changes by +0.62 and −0.51 GPa, which is a bulk modulus of 28.3 GPa. Each 1% of volume changes a by 0.13%, b by 0.10% and c by 0.61%, and the angles too.", "The r²SCAN+U+rVV10 gap changes by −25 meV when squeezed and by +24 meV when stretched, so dE/d ln V is 1.22 eV and dE/dP is −43.1 meV per GPa.", "The least direct gap changes by −21 meV when squeezed and by +18 meV when stretched, so its dE/d ln V is 0.97 eV and its dE/dP is −34.3 meV per GPa.", "The integral of the spin density's size, which is 0.31 μB per atom, changes by −0.15% when squeezed and by +0.14% when stretched, so d ln m/d ln V is 0.07.", "A slope of under 1 eV in the volume is within the method's error, so even its sign is unsure.", "The remaining notes are on the crystal's structure and ground state.", "The magnetic order is undecided, since the lowest states are too close to rank with confidence.", "The gap depends on the order: in r²SCAN+U+rVV10 and on the same k-points, another state, with a net moment of 3.0 μB per formula unit, has a gap that is 0.11 eV narrower."]}, "run_times": {"this_property": ["r²SCAN+U+rVV10 relaxation in a fixed cell, 11 runs (22 atoms, 160 k-points, spin-polarised): from 35 s to 5.4 min (both of those: 4 steps) on 16 vCPUs (AMD EPYC), summing to 15 min.", "r²SCAN+U+rVV10 single point with band energies, 3 runs (22 atoms, 160 k-points, bands at 83 k-points, spin-polarised): 26 to 30 s each on 16 vCPUs (AMD EPYC), summing to 85 s.", "Together these used 4.4 vCPU-hours."]}}